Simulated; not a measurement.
{"formula": "BaCu2GaAl2", "space_group": "Cmcm", "property": "plasma frequency and Fermi velocity", "method": {"name": "r²SCAN", "program": "The DFT code and BoltzTraP2 26.3.1", "known_error": "In our tests on 28 metals, its plasma frequencies missed the measured ones by 13% in the median and were mostly too high, most of all in the magnets Fe and FeSn, at 1.7 and 2.6 times the measured."}, "notes": ["BoltzTraP2 interpolated the bands from 2736 irreducible k-points. The sums over the Fermi surface are at 300 K, without spin–orbit coupling. The plasma frequency is Drude's, unscreened. All electrons are taken to have one mean free path λ, which isn't calculated. Correlations that make electrons heavier are left out."], "structure": {"cell": {"a": 10.864, "b": 8.089, "c": 5.175}, "sites": [["Ba", "4c", 0, 0.1529, 0.25], ["Cu", "8e", 0.3004, 0, 0], ["Ga", "4c", 0, 0.5799, 0.25], ["Al", "8g", 0.2018, 0.7701, 0.25]], "relaxed_in": "r²SCAN", "starting_structure": "a calculated one from the Open Quantum Materials Database"}, "values": {"plasma_frequency_eV": 3.13, "rms_fermi_velocity_1e5_m_per_s": 5.99, "resistivity_times_mean_free_path_1e-16_ohm_m2": 31.0, "lowest_plasma_frequency_eV": 1.87, "highest_plasma_frequency_eV": 3.71, "resistivity_times_mean_free_path_along_best_axis_1e-16_ohm_m2": 22.6, "resistivity_times_mean_free_path_along_worst_axis_1e-16_ohm_m2": 77.2}, "ground_state": {"method": "r²SCAN", "program": "dft", "energy_above_hull_meV_per_atom": 33, "magnetic_order": "none"}, "notes_on_the_results": {"notes": ["The plasma frequency is 3.71 eV along b, 3.49 along c and 1.87 along a, with a root mean square of 3.13. On their own k-mesh, these sums have 0.20 states per eV and atom at the Fermi level.", "The resistivity times λ is 22.6 × 10⁻¹⁶ Ω m² along b, 25.3 along c and 77.2 along a, with a harmonic mean of 31.0."]}, "run_times": {"this_property": ["r²SCAN single point with band energies, 11 runs (12 atoms, 192 k-points): from 9 s (bands at 64 k-points) to 34 s (bands at 1,088 k-points) on 16 vCPUs (AMD EPYC), summing to 4.3 min.", "BoltzTraP2, band interpolation and Boltzmann transport, 5 runs (12 atoms): from 4 s (4 bands, 64 irreducible k-points) to 49 s (7 bands, 2,736 irreducible k-points) on 4 vCPUs (AMD EPYC), summing to 70 s.", "Together these used 74 vCPU-minutes."]}}